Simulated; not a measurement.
{"formula": "Al7BN8", "space_group": "Cm", "property": "shifts of the vibrations at Γ with pressure", "method": {"name": "harmonic modes at Γ, from force constants by perturbation theory in r²SCAN, in cells with 2% less and more volume, with the shape and atoms relaxed", "program": "The DFT code, with our own scripts for the modes and their slopes", "known_error": "In our tests on 14 insulators without moments, half of 62 measured slopes, all under 10 cm⁻¹ per GPa, were met within 0.4, and nine in ten within 1.1."}, "notes": ["A Grüneisen parameter is −d ln ν/d ln V, and a slope is that times the frequency over the bulk modulus, both at zero pressure and 0 K.", "Polar modes are taken at their transverse frequencies.", "In our tests, two codes' Grüneisen parameters differed by up to 0.15 for lines above 170 cm⁻¹, and mostly by up to 0.4 for those from 90 to 150, and none under 90 was compared.", "The cell's angles change too, so the axes' changes needn't add up to the volume's.", "The remaining notes are on the crystal's structure and ground state.", "The gap in r²SCAN is typically 20 to 30% too narrow, by our tests."], "values": {"highest_mode_slope_cm-1_per_GPa": 3.8, "highest_mode_gruneisen_parameter": 1.03, "least_gruneisen_parameter_of_modes_from_50_cm-1": -0.25, "modes": [{"frequency_cm-1": 241, "symmetry": "A″", "allowed_in": "Raman and infrared", "gruneisen_parameter": -0.12, "slope_cm-1_per_GPa": -0.1, "kinetic_energy_and_motion": "Al 71%, N 29%"}, {"frequency_cm-1": 252, "symmetry": "A″", "allowed_in": "Raman and infrared", "gruneisen_parameter": 0.13, "slope_cm-1_per_GPa": 0.1, "kinetic_energy_and_motion": "Al 72%, N 28%"}, {"frequency_cm-1": 254, "symmetry": "A′", "allowed_in": "Raman and infrared", "gruneisen_parameter": -0.09, "slope_cm-1_per_GPa": -0.1, "kinetic_energy_and_motion": "Al 70%, N 29%"}, {"frequency_cm-1": 271, "symmetry": "A″", "allowed_in": "Raman and infrared", "gruneisen_parameter": -0.25, "slope_cm-1_per_GPa": -0.3, "kinetic_energy_and_motion": "Al 73%, N 27%"}, {"frequency_cm-1": 274, "symmetry": "A′", "allowed_in": "Raman and infrared", "gruneisen_parameter": -0.1, "slope_cm-1_per_GPa": -0.1, "kinetic_energy_and_motion": "Al 74%, N 24%"}, {"frequency_cm-1": 283, "symmetry": "A″", "allowed_in": "Raman and infrared", "gruneisen_parameter": 0.07, "slope_cm-1_per_GPa": 0.1, "kinetic_energy_and_motion": "Al 75%, N 23%"}, {"frequency_cm-1": 303, "symmetry": "A″", "allowed_in": "Raman and infrared", "gruneisen_parameter": 0.39, "slope_cm-1_per_GPa": 0.5, "kinetic_energy_and_motion": "Al 74%, N 24%"}, {"frequency_cm-1": 303, "symmetry": "A′", "allowed_in": "Raman and infrared", "gruneisen_parameter": 0.42, "slope_cm-1_per_GPa": 0.6, "kinetic_energy_and_motion": "Al 74%, N 24%"}, {"frequency_cm-1": 317, "symmetry": "A′", "allowed_in": "Raman and infrared", "gruneisen_parameter": 0.22, "slope_cm-1_per_GPa": 0.3, "kinetic_energy_and_motion": "Al 78%, N 22%"}, {"frequency_cm-1": 319, "symmetry": "A″", "allowed_in": "Raman and infrared", "gruneisen_parameter": 0.28, "slope_cm-1_per_GPa": 0.4, "kinetic_energy_and_motion": "Al 75%, N 24%"}, {"frequency_cm-1": 359, "symmetry": "A′", "allowed_in": "Raman and infrared", "gruneisen_parameter": 0.25, "slope_cm-1_per_GPa": 0.4, "kinetic_energy_and_motion": "Al 66%, N 27%"}, {"frequency_cm-1": 377, "symmetry": "A′", "allowed_in": "Raman and infrared", "gruneisen_parameter": 0.37, "slope_cm-1_per_GPa": 0.6, "kinetic_energy_and_motion": "Al 61%, N 32%"}, {"frequency_cm-1": 398, "symmetry": "A″", "allowed_in": "Raman and infrared", "gruneisen_parameter": 0.29, "slope_cm-1_per_GPa": 0.5, "kinetic_energy_and_motion": "Al 65%, N 23%"}, {"frequency_cm-1": 423, "symmetry": "A″", "allowed_in": "Raman and infrared", "gruneisen_parameter": 4.33, "slope_cm-1_per_GPa": 8.3, "kinetic_energy_and_motion": "N 55%, B 33%; stretches B–N antisymmetrically"}, {"frequency_cm-1": 449, "symmetry": "A′", "allowed_in": "Raman and infrared", "gruneisen_parameter": 0.75, "slope_cm-1_per_GPa": 1.5, "kinetic_energy_and_motion": "Al 72%, N 18%"}, {"frequency_cm-1": 478, "symmetry": "A′", "allowed_in": "Raman and infrared", "gruneisen_parameter": 2.98, "slope_cm-1_per_GPa": 6.4, "kinetic_energy_and_motion": "N 53%, B 31%, Al 17%; stretches B–N antisymmetrically"}, {"frequency_cm-1": 535, "symmetry": "A′", "allowed_in": "Raman and infrared", "gruneisen_parameter": 1.13, "slope_cm-1_per_GPa": 2.7, "kinetic_energy_and_motion": "Al 69%, N 29%"}, {"frequency_cm-1": 558, "symmetry": "A′", "allowed_in": "Raman and infrared", "gruneisen_parameter": 1.32, "slope_cm-1_per_GPa": 3.3, "kinetic_energy_and_motion": "Al 60%, N 33%"}, {"frequency_cm-1": 569, "symmetry": "A′", "allowed_in": "Raman and infrared", "gruneisen_parameter": 1.46, "slope_cm-1_per_GPa": 3.8, "kinetic_energy_and_motion": "Al 49%, N 40%"}, {"frequency_cm-1": 592, "symmetry": "A′", "allowed_in": "Raman and infrared", "gruneisen_parameter": 1.39, "slope_cm-1_per_GPa": 3.7, "kinetic_energy_and_motion": "Al 55%, N 33%; stretches Al–N"}, {"frequency_cm-1": 593, "symmetry": "A″", "allowed_in": "Raman and infrared", "gruneisen_parameter": 1.47, "slope_cm-1_per_GPa": 4.0, "kinetic_energy_and_motion": "Al 51%, N 43%; stretches Al–N"}, {"frequency_cm-1": 605, "symmetry": "A″", "allowed_in": "Raman and infrared", "gruneisen_parameter": 1.32, "slope_cm-1_per_GPa": 3.6, "kinetic_energy_and_motion": "Al 70%, N 26%"}, {"frequency_cm-1": 607, "symmetry": "A′", "allowed_in": "Raman and infrared", "gruneisen_parameter": 1.09, "slope_cm-1_per_GPa": 3.0, "kinetic_energy_and_motion": "Al 83%, N 16%"}, {"frequency_cm-1": 630, "symmetry": "A″", "allowed_in": "Raman and infrared", "gruneisen_parameter": 1.56, "slope_cm-1_per_GPa": 4.5, "kinetic_energy_and_motion": "N 79%, Al 20%; turns BN₄ groups"}, {"frequency_cm-1": 645, "symmetry": "A′", "allowed_in": "Raman and infrared", "gruneisen_parameter": 1.38, "slope_cm-1_per_GPa": 4.0, "kinetic_energy_and_motion": "N 72%, Al 25%; stretches Al–N"}, {"frequency_cm-1": 657, "symmetry": "A′", "allowed_in": "Raman and infrared", "gruneisen_parameter": 1.17, "slope_cm-1_per_GPa": 3.5, "kinetic_energy_and_motion": "N 50%, Al 41%"}, {"frequency_cm-1": 667, "symmetry": "A″", "allowed_in": "Raman and infrared", "gruneisen_parameter": 1.35, "slope_cm-1_per_GPa": 4.1, "kinetic_energy_and_motion": "N 65%, Al 35%; stretches Al–N"}, {"frequency_cm-1": 671, "symmetry": "A′", "allowed_in": "Raman and infrared", "gruneisen_parameter": 1.32, "slope_cm-1_per_GPa": 4.0, "kinetic_energy_and_motion": "N 70%, Al 26%; stretches Al–N"}, {"frequency_cm-1": 676, "symmetry": "A″", "allowed_in": "Raman and infrared", "gruneisen_parameter": 1.26, "slope_cm-1_per_GPa": 3.9, "kinetic_energy_and_motion": "N 66%, Al 32%; stretches Al–N"}, {"frequency_cm-1": 687, "symmetry": "A′", "allowed_in": "Raman and infrared", "gruneisen_parameter": 1.3, "slope_cm-1_per_GPa": 4.0, "kinetic_energy_and_motion": "N 70%, Al 26%; stretches Al–N"}, {"frequency_cm-1": 701, "symmetry": "A″", "allowed_in": "Raman and infrared", "gruneisen_parameter": 1.34, "slope_cm-1_per_GPa": 4.3, "kinetic_energy_and_motion": "N 76%, Al 24%; stretches Al–N"}, {"frequency_cm-1": 714, "symmetry": "A′", "allowed_in": "Raman and infrared", "gruneisen_parameter": 1.38, "slope_cm-1_per_GPa": 4.5, "kinetic_energy_and_motion": "N 82%, Al 16%; stretches B–N"}, {"frequency_cm-1": 718, "symmetry": "A″", "allowed_in": "Raman and infrared", "gruneisen_parameter": 1.43, "slope_cm-1_per_GPa": 4.7, "kinetic_energy_and_motion": "N 70%, Al 30%; stretches Al–N"}, {"frequency_cm-1": 732, "symmetry": "A′", "allowed_in": "Raman and infrared", "gruneisen_parameter": 1.23, "slope_cm-1_per_GPa": 4.1, "kinetic_energy_and_motion": "N 66%, Al 23%; stretches Al–N"}, {"frequency_cm-1": 738, "symmetry": "A′", "allowed_in": "Raman and infrared", "gruneisen_parameter": 1.42, "slope_cm-1_per_GPa": 4.8, "kinetic_energy_and_motion": "N 73%, Al 25%; stretches Al–N"}, {"frequency_cm-1": 740, "symmetry": "A″", "allowed_in": "Raman and infrared", "gruneisen_parameter": 1.38, "slope_cm-1_per_GPa": 4.6, "kinetic_energy_and_motion": "N 70%, Al 24%; stretches Al–N"}, {"frequency_cm-1": 752, "symmetry": "A′", "allowed_in": "Raman and infrared", "gruneisen_parameter": 1.13, "slope_cm-1_per_GPa": 3.9, "kinetic_energy_and_motion": "N 89%; stretches Al–N"}, {"frequency_cm-1": 758, "symmetry": "A″", "allowed_in": "Raman and infrared", "gruneisen_parameter": 1.2, "slope_cm-1_per_GPa": 4.1, "kinetic_energy_and_motion": "N 64%, Al 25%; stretches Al–N"}, {"frequency_cm-1": 762, "symmetry": "A′", "allowed_in": "Raman and infrared", "gruneisen_parameter": 1.08, "slope_cm-1_per_GPa": 3.7, "kinetic_energy_and_motion": "N 53%, B 28%, Al 19%; stretches Al–N"}, {"frequency_cm-1": 771, "symmetry": "A″", "allowed_in": "Raman and infrared", "gruneisen_parameter": 1.05, "slope_cm-1_per_GPa": 3.7, "kinetic_energy_and_motion": "N 86%; stretches Al–N"}, {"frequency_cm-1": 782, "symmetry": "A′", "allowed_in": "Raman and infrared", "gruneisen_parameter": 1.17, "slope_cm-1_per_GPa": 4.1, "kinetic_energy_and_motion": "N 86%; stretches Al–N"}, {"frequency_cm-1": 789, "symmetry": "A′", "allowed_in": "Raman and infrared", "gruneisen_parameter": 1.14, "slope_cm-1_per_GPa": 4.1, "kinetic_energy_and_motion": "N 88%; stretches Al–N"}, {"frequency_cm-1": 800, "symmetry": "A″", "allowed_in": "Raman and infrared", "gruneisen_parameter": 1.02, "slope_cm-1_per_GPa": 3.7, "kinetic_energy_and_motion": "N 87%; stretches Al–N"}, {"frequency_cm-1": 807, "symmetry": "A′", "allowed_in": "Raman and infrared", "gruneisen_parameter": 0.96, "slope_cm-1_per_GPa": 3.5, "kinetic_energy_and_motion": "N 73%, B 19%"}, {"frequency_cm-1": 822, "symmetry": "A′", "allowed_in": "Raman and infrared", "gruneisen_parameter": 1.03, "slope_cm-1_per_GPa": 3.8, "kinetic_energy_and_motion": "N 77%; stretches Al–N"}], "bulk_modulus_GPa": 221, "percent_change_of_axes_for_1_percent_of_volume": {"a": 0.35, "b": 0.34, "c": 0.34}}, "structure": {"cell": {"a": 9.765, "b": 6.091, "c": 7.182, "beta": 132.7}, "sites": [["Al", "2a", 0, 0, 0], ["Al", "2a", 0.0951, 0, 0.6771], ["Al", "2a", 0.5158, 0, 0.004], ["Al", "4b", 0.2637, 0.2519, 0.5113], ["Al", "4b", 0.3422, 0.2446, 0.1726], ["B", "2a", 0.5887, 0, 0.6741], ["N", "2a", 0.3235, 0, 0.0039], ["N", "2a", 0.4203, 0, 0.6709], ["N", "2a", 0.7938, 0, 0.9766], ["N", "2a", 0.9055, 0, 0.6749], ["N", "4b", 0.0727, 0.2707, 0.5221], ["N", "4b", 0.1504, 0.2458, 0.1743]], "relaxed_in": "r²SCAN", "starting_structure": "an ordered model of a disordered alloy, made by putting other elements into a structure from the Materials Project or the Crystallography Open Database and relaxing it with the learned potential PET-OMat"}, "ground_state": {"method": "r²SCAN", "program": "dft", "energy_above_hull_meV_per_atom": 136, "magnetic_order": "none"}, "notes_on_the_results": {"notes": ["A separate calculation of its harmonic spectrum, by frozen waves, found no imaginary mode at its own wavevectors."]}, "run_times": {"this_property": ["r²SCAN relaxation in a fixed cell, 7 runs (16 atoms, 240 k-points): from 7 s to 19 s (both of those: 3 steps) on 16 vCPUs, summing to 94 s.", "r²SCAN DFPT Γ-point phonons with their ground state, 3 runs (16 atoms, 4×4×4 k-mesh): 22 to 27 s each on 16 vCPUs (AMD EPYC), summing to 73 s.", "Together these used 45 vCPU-minutes."]}}